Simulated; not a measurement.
{"formula": "TiN", "space_group": "Fm-3m", "property": "the elastic constants, and the bulk, shear and Young's moduli", "method": {"name": "small strains, starting from the crystal as relaxed in revTPSS", "program": "VASP 6.6.1", "run_in": "revTPSS", "as_run": ["VASP strained the relaxed crystal, in revTPSS."], "in_general": "The cell is strained slightly along each independent direction, its atoms are relaxed, and the elastic constants are read from the stresses, in the ground state's own method and magnetic order. The moduli are Hill's means for a dense polycrystal at 0 K. They say how a perfect crystal gives at first, and nothing of when it yields or breaks. Our DFT code, VASP or ABINIT gives the forces and stresses, and our own scripts fit the constants to them. Outside our DFT code they also relax the atoms, and they correct VASP's stress for its cutoff."}, "notes": ["VASP strained the relaxed crystal, in revTPSS."], "values": {"bulk_modulus_in_GPa": 292, "shear_modulus_in_GPa": 197, "Young's_modulus_in_GPa": 483}, "structure": {"cell": {"a": 4.231}, "sites": [["Ti", "4a", 0, 0, 0], ["N", "4b", 0.5, 0.5, 0.5]], "relaxed_in": "revTPSS", "starting_structure": "a measured one from the Crystallography Open Database"}, "notes_on_the_results": {"notes": ["Elastic constants in GPa (atoms relaxed under strains of about 2%): C₁₁ = 635, C₁₂ = 121, C₄₄ = 165.", "A polycrystal, by Hill's mean: bulk modulus 292 GPa, shear modulus 197 GPa, Young's modulus 483 GPa, Poisson's ratio 0.22."]}, "run_times": {"this_calculation": ["The learned potential PET-OMat, finite-difference Hessian to precondition DFT's relaxation, 2 runs (2 atoms): 1 s each on 4 vCPUs (Intel Xeon).", "VASP, revTPSS relaxation in a fixed cell for the elastic constants, 2 runs (2 atoms, 27×27×27 k-mesh, 1 step): 2.9 to 3.5 min each on 16 vCPUs.", "Together these used 1.7 vCPU-hours."]}}